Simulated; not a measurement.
{"formula": "Cs2MgSnBr6", "space_group": "Fm-3m", "property": "spin–orbit splittings at the band edges", "method": {"name": "r²SCAN with spin–orbit coupling", "program": "dft", "known_error": "In our tests on 11 semiconductors with no atom heavier than tellurium, r²SCAN's split-off energies were typically 5% under the measured ones (in Carrier and Wei, arXiv:cond-mat/0403409), while its gaps are usually too narrow, and its spin splittings have had only one test against measurement (Sakano et al., arXiv:1205.3005)."}, "notes": ["The bands, and so the gap, were made self-consistent with spin–orbit coupling, with no atom moved.", "The crystal has an inversion, which with time reversal keeps every level twofold, so no band's spins are split.", "The remaining notes are on the crystal's structure and ground state.", "The gap of a halide in r²SCAN+rVV10 is typically 25 to 35% too narrow, by our tests."], "values": {"r²SCAN_gap_without_the_coupling_eV": 2.71, "r²SCAN_gap_with_the_coupling_eV": 2.67, "valence_top_at": "W", "conduction_bottom_at": "L", "valence_spin_splitting_meV": 0, "valence_spin_splitting_coefficient_α_eV_Å": 0, "conduction_spin_splitting_meV": 0, "conduction_spin_splitting_coefficient_α_eV_Å": 0}, "structure": {"cell": {"a": 11.13}, "sites": [["Cs", "8c", 0.25, 0.25, 0.25], ["Mg", "4a", 0, 0, 0], ["Sn", "4b", 0.5, 0.5, 0.5], ["Br", "24e", 0.2387, 0, 0]], "relaxed_in": "r²SCAN+rVV10", "starting_structure": "a calculated one from the Alexandria database"}, "ground_state": {"method": "r²SCAN+rVV10", "program": "dft", "energy_above_hull_meV_per_atom": 23, "magnetic_order": "none"}, "notes_on_the_results": {"notes": ["Without the coupling, neither edge is a threefold level that lies clear of the other bands, so no split-off energy is given."]}, "run_times": {"this_property": ["r²SCAN single point, 2 runs (10 atoms): 6 s (3×3×3 k-mesh) and 9 s (5×5×5 k-mesh) on 4 vCPUs (Intel Xeon).", "r²SCAN single point with band energies, 2 runs (10 atoms, 3×3×3 k-mesh): 9 s (bands at 13 k-points) and 12 s (bands at 22 k-points) on 4 vCPUs (Intel Xeon).", "r²SCAN+SOC single point with band energies (10 atoms, 3×3×3 k-mesh, with a search for the band edges over many further k-points): 12 s on 16 vCPUs (Intel Xeon).", "Together these used 5.6 vCPU-minutes."]}}